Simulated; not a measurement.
{"formula": "Ca5PdZn4", "space_group": "P4/mmm", "property": "relaxed structure and formation energy", "method": {"name": "r²SCAN", "program": "dft", "known_error": "On alloys and other crystals with few anions or none in our tests, it missed measured formation enthalpies by 0.05 eV per atom and volumes by 1.5% on average. Its competing phases and elements may have used any of our builds. Put on one zero, their energies agreed within 0.13 meV per atom in nine of ten, but about one magnetic run in fifty ended in another state."}, "notes": ["A learned potential took the relaxation's first steps, and DFT finished it. No distortion of lower symmetry was looked for, except any that an order of spins or orbitals brings, so the crystal may be unstable against one.", "The hull is built from a list of measured and predicted phases of these elements, in the same method. Most of those were relaxed by a learned potential and then loosely by DFT, which in a few left the potential's cell as it was.", "In our tests the cohesive energies of 22 transition metals missed by 0.4 eV per atom on average, and a compound carries its elements' errors in proportion.", "The states at the Fermi level are averaged over about 0.1 eV.", "A label such as Ca1 counts that element's sites, in the structure's order.", "The formation energy is relative to fcc Ca, fcc Pd (ferromagnetic in r²SCAN, unlike the real metal; the moments lower that metal by about 10 meV per Pd atom) and hcp Zn.", "Our list of phases has no other structure of this formula, so none was compared."], "values": {"formation_energy_eV_per_atom": -0.313, "energy_above_hull_meV_per_atom": 50, "cohesive_energy_eV_per_atom": 2.35, "band_gap_eV": 0.0, "states_at_fermi_level_per_eV_per_atom": 0.5, "unenhanced_sommerfeld_coefficient_mJ_per_K2_per_mol_of_atoms": 1.18, "density_g_per_cm3": 3.98, "volume_Å3_per_atom": 23.69, "magnetic_order": "none", "dimensions_of_bonding": 3, "is_polar": false, "nearest_neighbours_Å": {"Ca–Pd": 3.07, "Ca–Zn": 3.12}, "neighbours": {"Ca1": "8 Zn at 3.14 Å and 6 Ca (4 at 3.63 and 2 at 3.65 Å)", "Ca2": "8 Zn at 3.17 Å and 6 Ca (4 at 3.63, 1 at 3.64 and 1 at 3.65 Å)", "Ca3": "4 Pd at 3.07 Å, 4 Zn at 3.12 Å and 6 Ca (1 at 3.36, 4 at 3.63 and 1 at 3.64 Å)", "Pd": "8 Ca at 3.07 Å and 2 Zn at 3.46 Å", "Zn1": "8 Ca (4 at 3.14 and 4 at 3.17 Å)", "Zn2": "8 Ca (4 at 3.12 and 4 at 3.17 Å) and 1 Pd at 3.46 Å"}, "shortest_distances_of_other_pairs_Å": {"Zn–Zn": 3.61, "Pd–Pd": 3.63}, "lowest_mixture_of_other_formulas": [{"formula": "CaZn2", "space_group": "Imma", "share_of_atoms": 0.45, "formation_energy_eV_per_atom": -0.318, "structure_is_from": "the Materials Project"}, {"formula": "Ca5Pd2", "space_group": "C2/c", "share_of_atoms": 0.35, "formation_energy_eV_per_atom": -0.484, "structure_is_from": "the Materials Project"}, {"formula": "CaZn", "space_group": "Pnma", "share_of_atoms": 0.2, "formation_energy_eV_per_atom": -0.252, "structure_is_by_analogy": true}], "energy_above_that_mixture_meV_per_atom": 50}, "structure": {"cell": {"a": 3.632, "c": 17.954}, "sites": [["Ca", "1a", 0, 0, 0], ["Ca", "2g", 0, 0, 0.2036], ["Ca", "2g", 0, 0, 0.4064], ["Pd", "1d", 0.5, 0.5, 0.5], ["Zn", "2h", 0.5, 0.5, 0.1004], ["Zn", "2h", 0.5, 0.5, 0.3074]], "relaxed_in": "r²SCAN", "before_relaxation": {"source": "a calculated one from the Alexandria database", "space_group": "P4/mmm", "cell": {"a": 3.633, "c": 18.364}, "sites": [["Ca", "1a", 0, 0, 0], ["Ca", "2g", 0, 0, 0.2036], ["Ca", "2g", 0, 0, 0.4073], ["Pd", "1d", 0.5, 0.5, 0.5], ["Zn", "2h", 0.5, 0.5, 0.1012], ["Zn", "2h", 0.5, 0.5, 0.306]]}}, "notes_on_the_results": {"notes": ["No lower state came from starting with parallel or opposed spins."]}, "run_times": {"relaxation_and_ground_state": ["The learned potential PET-MAD, first guess at the structure, which DFT may not use (10 atoms): 16 s on 4 vCPUs (AMD EPYC).", "r²SCAN single point, 10 runs (10 atoms): from 10 s (128 k-points, light settings) to 31 s (128 k-points, spin-polarised, light settings) on 4 vCPUs (AMD EPYC), summing to 3.5 min.", "r²SCAN single point, 2 runs (20 atoms, 81 k-points, spin-polarised, light settings): 13 to 20 s each on 16 vCPUs (AMD EPYC).", "r²SCAN relaxation (10 atoms, 162 k-points, 5 steps): 9 s on 16 vCPUs (AMD EPYC).", "r²SCAN single point with band energies (10 atoms, 256 k-points, bands at 124 k-points): 13 s on 16 vCPUs (AMD EPYC).", "Together these used 30 vCPU-minutes."]}}